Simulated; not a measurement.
{"formula": "Li3Sr3Ni4N4", "space_group": "Immm", "property": "altermagnetism and spin splitting", "method": {"name": "r²SCAN", "program": "dft", "known_error": "Its classing of a given order agreed with a second analysis for all 137 antiferromagnets in our tests, so it is as sure as the calculated order and structure."}, "caution": "The crystal's structure or ground state is in some doubt; see the notes after the results.", "structure": {"cell": {"a": 4.014, "b": 6.988, "c": 16.68}, "sites": [["Li", "2a", 0, 0, 0], ["Li", "4j", 0.5, 0, 0.1159], ["Sr", "2c", 0.5, 0.5, 0], ["Sr", "4i", 0, 0, 0.2817], ["Ni", "8l", 0, 0.2502, 0.1196], ["N", "4i", 0, 0, 0.12], ["N", "4j", 0.5, 0, 0.3836]], "relaxed_in": "r²SCAN", "starting_structure": "a calculated one from the Materials Project"}, "values": {"is_altermagnet": false, "largest_spin_moment_within_a_sphere_μB": 0.26}, "ground_state": {"method": "r²SCAN", "program": "dft", "energy_above_hull_meV_per_atom": 0, "magnetic_order": "antiferromagnetic", "kind_of_order_is_decided_in_this_method": false}, "notes_on_the_results": {"notes": ["In the calculated order, spins are opposed in half of the Ni–Ni pairs at 3.49 Å and in none at 3.99 Å. The real crystal's pattern can be another.", "It isn't an altermagnet, since a translation takes one spin's atoms to the other's, which makes the two spins' bands the same at every k-point. None of the orders that were searched is one.", "The remaining notes are on the crystal's structure and ground state.", "The magnetic order is undecided, since the lowest states are too close to rank with confidence. DFT often gives a metal weak moments that the real one lacks, so this one's may not be real."]}}